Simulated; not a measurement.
{"formula": "RbCuCrTe2S", "space_group": "P2_1/m", "property": "electric field gradients and quadrupole couplings", "method": {"name": "r²SCAN+rVV10", "program": "dft", "known_error": "In our tests on 74 crystals, none a known magnet or with a U, 83 quadrupole couplings lay typically 10% from the measured ones, but small ones can be far off, and in four salts with nearly degenerate d orbitals Fe's Mössbauer splittings were mostly 1.6 to 3 times too large."}, "notes": ["The gradients are for atoms at rest. Vzz is the tensor's principal value of largest size. A coupling is the size of eQVzz/h, for the isotope's tabulated quadrupole moment Q (Stone, IAEA, INDC(NDS)-0833, 2021). A site's number counts its element's sites in the structure's order.", "Spin–orbit coupling is left out, which can move the gradients at and beside Te. In our tests it moved some heavy elements' by next to nothing, and Bi's in Bi₂Se₃ by over half.", "The gradients are those of the magnetic state, whose order, uneven filling of the orbitals or slight distortion can give a site a gradient or an asymmetry that the structure's symmetry forbids. Where it makes a site's atoms differ, the largest is given. An NQR line leaves out the hyperfine field of that order, which would split it.", "The remaining notes are on the crystal's structure and ground state.", "Without a U, r²SCAN+rVV10 can turn an insulating sulfide or selenide with moments into a metal, as r²SCAN did GaV₄S₈ in our tests, though most such metals had no gap in HSE06 either.", "r²SCAN+rVV10 can give a metal moments that are too large, or that the real one lacks, and can choose the wrong order."], "caution": "Some of these results are doubtful; see the notes after them.", "structure": {"cell": {"a": 8.851, "b": 3.745, "c": 10.206, "beta": 114.43}, "sites": [["Rb", "2e", 0.2317, 0.25, 0.2432], ["Cu", "2e", 0.4339, 0.25, 0.9042], ["Cr", "2e", 0.8492, 0.25, 0.3666], ["Te", "2e", 0.3822, 0.25, 0.6393], ["Te", "2e", 0.7522, 0.25, 0.0666], ["S", "2e", 0.9734, 0.25, 0.6224]], "relaxed_in": "r²SCAN+rVV10", "starting_structure": "a calculated one from the Open Quantum Materials Database"}, "values": {"sites": {"Rb": {"Vzz_1e21_V_per_m2": -4.16, "asymmetry": 0.88, "isotope": "87Rb", "quadrupole_coupling_size_MHz": 13.4, "highest_NQR_line_MHz": 7.54}, "Cu": {"Vzz_1e21_V_per_m2": -3.74, "asymmetry": 0.22, "Vzz_axis": "towards a neighbouring Te", "isotope": "63Cu", "quadrupole_coupling_size_MHz": 19.9, "highest_NQR_line_MHz": 10.0}, "Cr": {"Vzz_1e21_V_per_m2": 0.79, "asymmetry": 0.03, "isotope": "53Cr", "quadrupole_coupling_size_MHz": 2.87, "highest_NQR_line_MHz": 1.43}, "Te1": {"Vzz_1e21_V_per_m2": 16.2, "asymmetry": 0.32}, "Te2": {"Vzz_1e21_V_per_m2": 21.4, "asymmetry": 0.94}, "S": {"Vzz_1e21_V_per_m2": -4.42, "asymmetry": 0.16, "isotope": "33S", "quadrupole_coupling_size_MHz": 7.41, "highest_NQR_line_MHz": 3.72}}}, "ground_state": {"method": "r²SCAN+rVV10", "program": "dft", "energy_above_hull_meV_per_atom": 40, "magnetic_order": "ferromagnetic", "kind_of_order_is_decided_in_this_method": false}, "notes_on_the_results": {"notes": ["By Löwdin's projections, Cu's d orbitals hold 9.76 electrons, and dxy + dx²−y² − (dxz + dyz)/2 − dz² is −0.04, with z along the axis of Vzz. These counts move charge from anions to cations, so they compare only between sites with like neighbours, and to about 0.03 electron. A positive imbalance makes Vzz more positive, but uneven p orbitals, which aren't counted, often outweigh it.", "At Rb, Cr, Te1, Te2 and S, a coarser mesh of k-points may change the gradient by up to a quarter, or by 0.04 × 10²¹ V/m² where it is small.", "Where the asymmetry is near 1, Vzz's sign and axis say little.", "The remaining notes are on the crystal's structure and ground state.", "The magnetic order is undecided, since the lowest states are too close to rank with confidence."]}, "run_times": {"this_property": ["r²SCAN+rVV10 single point with electric field gradients, 2 runs (12 atoms, spin-polarised): 81 s (280 k-points) and 1.7 min (600 k-points) on 16 vCPUs (Intel Xeon).", "r²SCAN+rVV10 single point (12 atoms, 336 k-points, spin-polarised): 1.7 min on 16 vCPUs (Intel Xeon).", "Together these used 76 vCPU-minutes."]}}